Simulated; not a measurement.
{"formula": "LiFe2F6", "space_group": "P4_2/mnm", "property": "dielectric response", "method": {"name": "r²SCAN+U (U = 2.5 eV on Fe) finite displacements for the vibrations and the Born charges, by forces and Berry phases, and HSE06 perturbation theory for the electronic permittivity, at 0 K, in its magnetic order", "program": "dft", "known_error": "In our tests of this method on magnetic insulators in which HSE06 gave a value, most of them with a U, the electronic permittivity was typically 5% from the measured one (12 crystals, whose mean errors reached 10%), and the static one typically 7% (15, many measured at room temperature, whose mean errors reached 21%)."}, "notes": ["Perturbation theory here doesn't take r²SCAN with spin, so the electronic permittivity is HSE06's, on the same structure.", "The indices and the reflectance, at normal incidence, hold well below the gap and above the vibrations, and the polarisability is by Clausius and Mossotti's relation. A single permittivity is a mean over directions, and the single index and the reflectance follow from the mean electronic permittivity. The principal indices are listed lowest first, and the birefringence is their spread.", "Tensors have x along a and y in the plane of a and b, and a Born tensor is that of the atom at its site's listed position, with a row for each direction of the field. An element's sites are numbered in the structure's order.", "The listed frequencies are harmonic, at Γ and transverse, with each degenerate set given once, and a negative one is imaginary. Stability away from Γ wasn't calculated.", "The remaining notes are on the crystal's structure and ground state.", "A measured crystal that otherwise matches it is reported with a distortion to a lower symmetry, which the calculated one lacks.", "A real form can lie above another if it is made at high pressure or temperature. DFT can also misrank two forms, as r²SCAN puts rutile above anatase, and hcp Co above bcc.", "In our tests on five chlorides and bromides, the gap in r²SCAN with a U was up to 1.5 eV too narrow. We have tested no fluoride, whose gap may be several eV too narrow.", "r²SCAN+U can choose the wrong magnetic order, or give one to a crystal that really has none."], "caution": "Some of these results are doubtful; see the notes after them.", "structure": {"cell": {"a": 4.67, "c": 9.103}, "sites": [["Li", "2a", 0, 0, 0], ["Fe", "4e", 0, 0, 0.3373], ["F", "4f", 0.2951, 0.2951, 0], ["F", "8j", 0.2984, 0.2984, 0.3308]], "relaxed_in": "r²SCAN+U (U = 2.5 eV on Fe)", "starting_structure": "a calculated one from the Materials Project"}, "values": {"static_permittivity": null, "electronic_permittivity": 6.99, "ionic_permittivity": null, "refractive_index": 2.64, "principal_refractive_indices": [1.536, 1.536, 4.032], "birefringence": 2.496, "reflectance_below_the_gap": 0.204, "electronic_polarisability_Å3_per_formula_unit": 15.8, "static_permittivity_tensor": null, "electronic_permittivity_tensor": [[2.36, 0, 0], [0, 2.36, 0], [0, 0, 16.3]], "born_charges_e": [{"site": "Li", "mean": 1.25, "tensor": [[1.14, 0.07, 0], [0.07, 1.14, 0], [0, 0, 1.47]]}, {"site": "Fe", "mean": 2.68, "tensor": [[2.84, 0.23, 0], [0.23, 2.84, 0], [0, 0, 2.38]]}, {"site": "F1", "mean": 1.09, "tensor": [[-0.95, -0.26, 0], [-0.26, -0.95, 0], [0, 0, 5.18]]}, {"site": "F2", "mean": -2.2, "tensor": [[-1.23, -0.52, 0.25], [-0.52, -1.23, 0.25], [4.2, 4.2, -4.15]]}], "infrared_active_frequencies_cm-1": [-478, 136, 174, 199, 275, 311, 330, 380, 395, 414, 420, 441], "permittivity_that_each_adds": null, "other_optical_frequencies_cm-1": [67, 95, 104, 138, 141, 157, 166, 173, 223, 226, 236, 243, 278, 282, 337, 348, 355, 358, 366, 391, 418, 422, 478, 497, 555], "highest_polar_longitudinal_frequency_cm-1": 602}, "ground_state": {"method": "r²SCAN+U", "program": "dft", "energy_above_hull_meV_per_atom": 14, "magnetic_order": "antiferromagnetic"}, "notes_on_the_results": {"notes": ["In r²SCAN+U (U = 2.5 eV on Fe), a Born charge on F is over +5 e in one direction, as in very few of our runs. So the electrons may be near an instability, and these values far off.", "The static permittivity is too unsure to count as a result. A vibration at Γ is imaginary, at 478i cm⁻¹, so in r²SCAN+U the crystal would distort, unless zero-point motion or heat holds it. The ions' response holds only at a minimum. Moving the atoms along the vibration at 478i cm⁻¹ would lower the space group to P4_2nm. From the electrons and the real vibrations alone, the static permittivity would be 8.14 in the plane of a and b and 21.0 along c, with a mean of 12.4. That leaves out a polar vibration that came out imaginary or at zero, so a real crystal's value may be far higher for a field along that vibration's dipole.", "The lowest optical vibration's kinetic energy is 100% F, and the highest one's 90% F.", "By site, the lowest vibration's kinetic energy is 57% F2 and 43% F1.", "Where the gap without exact exchange is narrow or closed, as it is here, HSE06's electronic permittivity can be far off.", "Whether it has a gap depends on its magnetic state, since it is a metal in at least one other that was tried.", "The structure's symmetry forbids piezoelectricity.", "For comparison, the crystal was relaxed again and calculated wholly in PBEsol, with a U of 3.5 eV on Fe. Its volume there is 0.4% larger. Its gap on the k-mesh is then 0.33 eV. That gives a mean electronic permittivity of 8.77 and no firm static one, with the lowest vibration at 504i cm⁻¹. That relaxation, and any run in PBEsol with phonons or Berry phases, count in this record's times, but not in its values.", "The remaining notes are on the crystal's structure and ground state.", "The crystal lies 14 meV per atom above another structure of this formula, a measured one (COD 1000239) in space group P4_2nm."]}, "run_times": {"this_property": ["r²SCAN+U finite-difference Γ-point phonons with their ground state (18 atoms, 192 k-points, spin-polarised): 17 min on 16 vCPUs (Intel Xeon).", "r²SCAN+U single point with Berry-phase polarisation, 13 runs (18 atoms, 256 k-points, spin-polarised): 16 to 94 s each on 16 vCPUs, summing to 9.2 min.", "HSE06 single point (18 atoms, 75 k-points, spin-polarised): 2.2 min on 16 vCPUs (Intel Xeon).", "HSE06 DFPT permittivity and Born charges with their ground state (18 atoms, 75 k-points, further k-points of its own for the field's response, spin-polarised): 4.7 min on 32 vCPUs (AMD EPYC).", "PBEsol+U single point, 5 runs (18 atoms, spin-polarised): from 7 s (32 k-points, light settings) to 22 s (192 k-points) on 4 vCPUs (AMD EPYC), summing to 55 s.", "PBEsol+U single point (18 atoms, 256 k-points, spin-polarised): 12 s on 16 vCPUs (Intel Xeon).", "PBEsol+U search for the lowest filling of the orbitals, 2 runs (18 atoms, 18 k-points, spin-polarised, light settings): 5 to 22 s each on 4 vCPUs (AMD EPYC).", "PBEsol+U relaxation (18 atoms, 100 k-points, spin-polarised, 5 steps): 12 s on 16 vCPUs (Intel Xeon).", "PBEsol+U single point with band energies, 2 runs (18 atoms, 192 k-points, spin-polarised): 6 s (bands at 23 k-points) and 20 s (bands at 103 k-points) on 16 vCPUs.", "PBEsol+U DFPT Γ-point phonons, permittivity and Born charges with their ground state (18 atoms, 192 k-points, further k-points of its own for the field's response, spin-polarised): 3.7 min on 16 vCPUs (Intel Xeon).", "Together these used 11 vCPU-hours."]}}